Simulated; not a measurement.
{"material": "amorphous SiO₂/largely crystalline HfO₂ with an oxide layer of 75% Ba and 25% Mg", "family": "dipole layers between amorphous silica and largely crystalline hafnia", "design": {"dopant": "Ba", "codopant": "Mg", "share": 25}, "added_cations_1e14_per_cm2": {"Ba": 5.44, "Mg": 1.81}, "method": "Learned potentials made this structure. NEP89 quenched the two films, and PET-MAD relaxed them, and then, with every mass set to 25 u, melted the middle of the stack at 5000 K, held it at 3200 K for 4.5 ps, cooled it to 1400 K in 9 ps and then to 100 K, and relaxed it. r²SCAN at 500 eV (PAW, Γ point, dipole correction) then relaxed it for up to 12 steps, towards 0.12 eV/Å. Atoms tagged 0 stayed where the potentials put them, and those tagged 2 moved as one body. The undoped stacks' and crystalline oxides' values were calculated beforehand in the DFT code, with the same PAW files. A threshold shift is the vacuum step of a blank, which is the same stack with a layer of HfO₂, less this stack's.", "check_against_measurements": "This method missed its check: for six elements, differences between mean shifts were 0.32 V off, where 0.25 was allowed and predicting no change gives 0.44. That supports a large change's direction, and not its size. The other quantities are unchecked. No measured shift was compared for Ba.", "limits": "There is no silicon channel, gate metal or fixed charge, and the layer was put at the interface by hand. The potentials have no explicit long-range electrostatics. PET-MAD's energies favour large dipoles more than r²SCAN's do, so it probably exaggerates differences between layers. The slab's free faces can set its gap. The melt's height is fixed by an assumed volume for each oxide, which the added thickness mostly repeats.", "note": "This is one small glass. Its step scatters from glass to glass by 0.6 to 1.2 V, depending on the layer, so only the mean of many is a prediction. A state's shares are as the DFT code divides it among the atoms, and another division would give other shares.", "zero_of_the_shifts": "The blank only adds HfO₂ to HfO₂, which should shift nothing, yet its vacuum step lies 0.26 ± 0.05 V from that of the stack with no layer, for an unknown cause. So the zero of these shifts is unsure by about that much, and those from the blank were mostly more negative than the measured ones.", "threshold_shift_of_all_cells_V": {"mean": -1.314, "standard_error": 0.082, "cells": 126, "mean_from_the_stack_with_no_layer": -1.048}, "r2SCAN": {"vacuum_step_hafnia_less_silica_eV": -0.164, "slab_gap_eV": 3.791, "highest_filled_state_shares": {"Si": 0.0, "O": 0.94, "Hf": 0.04, "Ba": 0.01, "Mg": 0.0}, "lowest_empty_state_shares": {"Si": 0.37, "O": 0.62, "Hf": 0.01, "Ba": 0.01, "Mg": 0.0}, "threshold_shift_V": -0.457, "largest_force_left_eV_per_angstrom": 0.18, "dopants": {"Ba": {"effective_coordination_number": 5.8, "oxygen_bond_angstrom": 2.726, "share_of_its_oxygens_on_Si": 0.46, "share_of_its_oxygens_on_Hf": 0.58}, "Mg": {"effective_coordination_number": 4.86, "oxygen_bond_angstrom": 2.118, "share_of_its_oxygens_on_Si": 0.2, "share_of_its_oxygens_on_Hf": 0.8}}, "Si_O_Si_bridges": 44, "oxygens_on_one_Si": 8, "O_O_bonds": 0}, "structure_from_the_learned_potentials": {"cell_angstrom": [10.5, 10.5, 30.0], "elements": "Si O O Si Si O O O O Si O O O Si O Si O Si O O O O Si O Si Si Si Si O O Si O O O Si Si Si Si O O O O Si O O O Si O O O O O O O O Si O O O O O O O O O Si O Si O Si O Si O O O Hf O O Hf O Hf Hf Hf O O Hf Hf O Hf O O O Hf O Hf O O O O O Hf Hf O O Hf O Hf O O O O O O Hf Hf O O Hf O O O O O Hf O Hf O O O Hf O Hf O O O Hf Hf O O Hf O O O O Ba O O O Ba Ba Ba Mg O O Ba Ba Mg O O O", "tags": "0111101011101010110111000111001100110100100001010011111111011110001000012122112121212112222112111121222122111121111221221211222222122112121121211111111111111111", "positions_angstrom": [[6.169, 8.598, 8.806], [3.445, 9.473, 15.285], [9.86, 2.485, 10.718], [9.032, 9.321, 9.874], [6.128, 6.384, 11.808], [3.147, 6.063, 7.046], [10.172, 6.676, 11.011], [7.966, 6.501, 6.303], [5.842, 8.579, 10.435], [6.897, 8.891, 11.681], [3.082, 6.514, 13.497], [3.481, 0.656, 8.466], [6.206, 5.006, 12.716], [1.668, 5.991, 7.737], [6.724, 10.385, 12.267], [1.436, 3.488, 6.437], [9.106, 4.624, 10.016], [6.012, 3.568, 11.925], [7.749, 8.847, 8.997], [2.024, 7.449, 16.234], [5.075, 1.012, 10.548], [2.072, 7.7, 11.409], [9.06, 3.06, 6.783], [9.16, 4.525, 7.428], [2.323, 1.757, 8.654], [8.892, 3.66, 11.283], [3.094, 6.494, 11.927], [0.926, 7.482, 10.288], [2.502, 4.258, 5.424], [5.231, 5.897, 5.646], [8.879, 6.179, 10.121], [9.248, 4.046, 12.76], [0.892, 1.212, 9.176], [1.892, 6.64, 9.216], [5.402, 0.833, 12.138], [2.348, 2.856, 14.085], [6.396, 6.218, 6.79], [4.102, 0.37, 14.727], [6.425, 4.864, 7.728], [9.197, 1.808, 7.816], [7.343, 6.338, 10.683], [5.918, 7.503, 7.646], [6.14, 3.351, 7.151], [2.119, 2.193, 7.102], [5.834, 2.175, 8.22], [2.731, 2.89, 9.745], [3.899, 4.96, 6.074], [4.326, 0.14, 13.107], [10.445, 3.09, 5.843], [4.702, 3.563, 6.402], [0.629, 9.534, 15.066], [2.707, 2.753, 12.47], [0.777, 2.895, 14.408], [7.329, 3.192, 11.09], [5.379, 0.766, 15.626], [3.102, 3.612, 11.143], [2.439, 5.076, 11.346], [9.034, 0.401, 9.811], [7.493, 2.953, 6.268], [4.716, 3.778, 11.007], [6.516, 7.686, 12.727], [0.092, 8.78, 9.705], [5.759, 2.268, 12.858], [9.209, 6.753, 8.634], [0.376, 6.528, 6.816], [5.028, 0.92, 8.885], [8.495, 8.85, 11.359], [9.854, 1.72, 9.299], [5.696, 10.062, 8.385], [9.309, 6.097, 7.186], [1.32, 4.409, 7.797], [1.917, 9.049, 15.887], [7.326, 10.132, 22.758], [7.578, 8.347, 18.965], [2.072, 2.397, 24.524], [5.576, 3.768, 23.048], [7.105, 0.407, 18.239], [1.859, 9.97, 17.291], [3.828, 6.352, 24.151], [2.109, 8.76, 20.92], [2.076, 3.767, 23.05], [9.304, 3.446, 17.434], [9.075, 9.018, 23.051], [9.281, 6.37, 20.393], [5.578, 5.207, 24.574], [7.469, 2.606, 20.424], [0.117, 8.116, 20.298], [7.324, 7.606, 22.567], [0.328, 6.354, 24.151], [0.323, 7.606, 22.566], [9.075, 7.648, 24.524], [5.905, 8.814, 20.915], [2.47, 10.047, 19.196], [5.577, 10.457, 24.574], [0.303, 4.888, 20.215], [5.339, 6.234, 20.567], [0.505, 4.772, 18.247], [9.246, 3.598, 20.903], [2.073, 7.647, 24.526], [5.382, 3.75, 17.139], [2.075, 9.018, 23.052], [7.327, 6.353, 24.15], [3.82, 7.606, 22.568], [8.758, 1.014, 20.574], [0.326, 1.104, 24.148], [0.326, 10.131, 22.76], [0.275, 1.597, 20.481], [7.054, 5.887, 18.69], [7.687, 3.212, 18.537], [0.059, 2.215, 18.593], [0.322, 2.355, 22.564], [1.616, 6.466, 20.104], [5.748, 3.632, 20.832], [8.582, 6.805, 17.632], [7.2, 7.081, 20.474], [9.076, 10.456, 24.574], [3.819, 2.355, 22.565], [5.242, 4.74, 18.87], [0.327, 4.882, 22.761], [2.076, 10.456, 24.575], [1.598, 3.592, 20.934], [5.573, 2.398, 24.52], [10.39, 7.675, 18.303], [3.586, 7.184, 20.328], [2.078, 5.205, 24.576], [3.826, 1.104, 24.149], [9.073, 2.398, 24.52], [3.826, 4.882, 22.761], [5.573, 7.648, 24.522], [9.076, 3.769, 23.048], [3.736, 3.467, 19.346], [7.326, 1.105, 24.147], [3.825, 10.131, 22.761], [3.938, 0.827, 18.753], [3.724, 5.987, 18.425], [5.575, 9.019, 23.05], [4.128, 1.952, 20.446], [7.321, 2.358, 22.564], [6.002, 1.107, 20.587], [7.312, 10.103, 20.081], [9.077, 5.207, 24.574], [8.881, 8.89, 21.011], [7.327, 4.884, 22.758], [9.075, 5.206, 16.486], [2.634, 2.71, 17.265], [8.614, 2.113, 16.164], [4.609, 6.516, 11.281], [3.754, 8.532, 18.955], [9.454, 1.429, 13.764], [5.624, 9.118, 17.176], [9.621, 10.162, 17.196], [1.668, 6.503, 17.922], [7.898, 7.977, 16.337], [0.362, 10.115, 19.622], [4.619, 5.807, 15.341], [0.444, 5.656, 14.199], [6.544, 1.995, 16.967], [2.951, 4.105, 14.891], [2.247, 1.054, 20.638], [2.943, 1.509, 14.806]]}, "structure_after_r2SCAN": {"cell_angstrom": [10.5, 10.5, 30.0], "elements": "Si O O Si Si O O O O Si O O O Si O Si O Si O O O O Si O Si Si Si Si O O Si O O O Si Si Si Si O O O O Si O O O Si O O O O O O O O Si O O O O O O O O O Si O Si O Si O Si O O O Hf O O Hf O Hf Hf Hf O O Hf Hf O Hf O O O Hf O Hf O O O O O Hf Hf O O Hf O Hf O O O O O O Hf Hf O O Hf O O O O O Hf O Hf O O O Hf O Hf O O O Hf Hf O O Hf O O O O Ba O O O Ba Ba Ba Mg O O Ba Ba Mg O O O", "tags": "0111101011101010110111000111001100110100100001010011111111011110001000012122112121212112222112111121222122111121111221221211222222122112121121211111111111111111", "positions_angstrom": [[6.169, 8.598, 8.806], [3.241, 8.946, 14.934], [9.873, 2.607, 10.624], [9.01, 9.313, 9.929], [6.069, 6.314, 11.834], [3.147, 6.063, 7.046], [10.129, 6.515, 10.958], [7.966, 6.501, 6.303], [5.792, 8.558, 10.413], [6.823, 8.824, 11.684], [3.111, 6.243, 13.51], [3.481, 0.656, 8.466], [6.189, 4.901, 12.683], [1.668, 5.991, 7.737], [6.635, 10.325, 12.273], [1.436, 3.488, 6.437], [8.729, 4.582, 9.895], [5.951, 3.444, 11.946], [7.749, 8.847, 8.997], [2.287, 6.747, 16.201], [5.062, 1.005, 10.526], [2.005, 7.553, 11.49], [9.06, 3.06, 6.783], [9.16, 4.525, 7.428], [2.323, 1.757, 8.654], [8.795, 3.665, 11.208], [3.058, 6.351, 11.954], [0.89, 7.396, 10.332], [2.502, 4.258, 5.424], [5.231, 5.897, 5.646], [8.786, 6.146, 10.092], [9.153, 4.173, 12.639], [0.892, 1.212, 9.176], [1.892, 6.64, 9.216], [5.278, 0.727, 12.11], [2.037, 2.39, 13.895], [6.396, 6.218, 6.79], [3.875, -0.108, 14.51], [6.425, 4.864, 7.728], [9.197, 1.808, 7.816], [7.281, 6.396, 10.7], [5.918, 7.503, 7.646], [6.14, 3.351, 7.151], [2.119, 2.193, 7.102], [5.834, 2.175, 8.22], [2.746, 2.917, 9.67], [3.899, 4.96, 6.074], [4.159, -0.118, 12.874], [10.445, 3.09, 5.843], [4.702, 3.563, 6.402], [0.53, 8.196, 14.85], [2.66, 2.531, 12.349], [0.473, 2.159, 13.969], [7.303, 2.953, 11.213], [5.176, 0.185, 15.406], [3.064, 3.512, 11.132], [2.39, 4.962, 11.324], [9.054, 0.404, 9.872], [7.493, 2.953, 6.268], [4.683, 3.693, 11.013], [6.431, 7.635, 12.735], [0.056, 8.727, 9.808], [5.61, 2.153, 12.891], [9.209, 6.753, 8.634], [0.376, 6.528, 6.816], [5.028, 0.92, 8.885], [8.431, 8.83, 11.39], [9.854, 1.72, 9.299], [5.696, 10.062, 8.385], [9.309, 6.097, 7.186], [1.32, 4.409, 7.797], [1.894, 8.245, 15.669], [7.154, 9.346, 22.48], [7.403, 7.585, 18.669], [1.901, 1.611, 24.246], [5.405, 2.982, 22.771], [6.958, -0.358, 17.934], [1.68, 9.277, 16.958], [3.656, 5.566, 23.874], [1.948, 8.006, 20.632], [1.904, 2.981, 22.773], [9.09, 2.714, 17.228], [8.904, 8.232, 22.773], [9.103, 5.618, 20.052], [5.407, 4.42, 24.297], [7.309, 1.826, 20.178], [-0.045, 7.368, 20.009], [7.153, 6.82, 22.289], [0.156, 5.567, 23.874], [0.152, 6.819, 22.289], [8.904, 6.862, 24.247], [5.747, 8.042, 20.632], [2.307, 9.277, 18.885], [5.406, 9.67, 24.296], [0.146, 4.132, 19.97], [5.185, 5.465, 20.339], [0.37, 4.002, 18.007], [9.08, 2.831, 20.627], [1.901, 6.86, 24.249], [5.157, 3.033, 16.917], [1.904, 8.231, 22.775], [7.156, 5.567, 23.873], [3.649, 6.819, 22.29], [8.589, 0.234, 20.301], [0.154, 0.318, 23.871], [0.154, 9.345, 22.483], [0.097, 0.813, 20.209], [6.862, 5.141, 18.418], [7.449, 2.48, 18.301], [-0.144, 1.453, 18.326], [0.15, 1.569, 22.287], [1.448, 5.711, 19.871], [5.598, 2.856, 20.584], [8.42, 6.085, 17.405], [7.032, 6.325, 20.21], [8.904, 9.67, 24.297], [3.648, 1.569, 22.288], [5.098, 3.957, 18.696], [0.156, 4.096, 22.484], [1.905, 9.669, 24.297], [1.42, 2.807, 20.65], [5.402, 1.612, 24.242], [10.274, 6.915, 18.001], [3.443, 6.439, 20.067], [1.907, 4.419, 24.298], [3.655, 0.318, 23.872], [8.902, 1.612, 24.243], [3.655, 4.095, 22.483], [5.402, 6.862, 24.245], [8.905, 2.983, 22.771], [3.592, 2.673, 19.139], [7.155, 0.318, 23.87], [3.654, 9.345, 22.483], [3.777, 0.053, 18.464], [3.554, 5.19, 18.264], [5.404, 8.233, 22.772], [3.965, 1.134, 20.185], [7.15, 1.571, 22.286], [5.85, 0.329, 20.287], [7.157, 9.331, 19.776], [8.906, 4.42, 24.297], [8.704, 8.104, 20.725], [7.155, 4.098, 22.481], [8.902, 4.465, 16.294], [2.374, 2.052, 17.118], [8.361, 1.44, 15.933], [4.562, 6.44, 11.274], [3.61, 7.781, 18.676], [8.783, 1.431, 13.463], [5.465, 8.425, 16.828], [9.472, 9.391, 16.782], [1.557, 5.719, 17.731], [7.814, 7.252, 16.054], [0.187, 9.342, 19.311], [4.356, 5.108, 15.377], [0.343, 5.569, 14.17], [6.328, 1.298, 16.767], [2.421, 3.656, 14.825], [2.07, 0.271, 20.333], [2.763, 1.077, 14.621]]}, "run_times": ["melt and quench of 2 cells with the learned potential PET-MAD, 64 runs (160 atoms): 1,938 to 5,224 s each on 4 vCPUs (AMD EPYC, Intel Xeon).", "r²SCAN relaxation, 127 runs (160 atoms): 118 to 1,087 s each on 16 vCPUs (AMD EPYC, Intel Xeon).", "HSE06 single point, 4 runs (160 atoms): 480 to 941 s each on 16 vCPUs (AMD EPYC, Intel Xeon)."]}